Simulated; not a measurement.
{"formula": "C7H13N13O5", "space_group": "P-1", "property": "Bader charges", "method": {"name": "r²SCAN+rVV10, with Bader's analysis of the density", "program": "our DFT code", "known_error": "In our tests on over 100 crystals, our DFT code's and VASP's mean charges of an element differed by 0.01 e in the median, and by about 0.3 e at most, in perchlorates, where our DFT code's match a calculation with all the electrons."}, "notes": ["Sites are numbered by element in the order of the structure's list, and are given only where an element's atoms differ by 0.05 e or more.", "A Bader charge is not an oxidation state: in a salt it's usually smaller, and in an alloy it also counts how the atoms share the space.", "Our own script averages the atoms' charges, and gives any maximum of the density on a bond between two like atoms of a non-metal or metalloid to those atoms."], "caution": "The crystal's structure or ground state is in some doubt; see the notes after the results.", "values": {"mean_charges_e": {"C": 1.16, "H": 0.54, "O": -1.08, "N": -0.75}, "charges_of_unlike_sites_e": {"C1": 1.61, "C2": 1.06, "C3": 1.53, "C4": 1.08, "C5": 0.62, "C6": 1.2, "C7": 1.0, "H1": 0.61, "H2": 0.63, "H3": 0.57, "H4": 0.5, "H5": 0.63, "H6": 0.22, "H7": 0.61, "H8": 0.62, "H9": 0.64, "H10": 0.5, "H11": 0.25, "H12": 0.64, "H13": 0.62, "O1": -1.26, "O2": -1.27, "O3": -1.28, "O4": -1.25, "O5": -0.34, "N1": -0.55, "N2": -0.93, "N3": -0.85, "N4": -0.77, "N5": -0.5, "N6": -0.65, "N7": -0.79, "N8": -0.68, "N9": -0.92, "N10": -0.49, "N11": -1.32, "N12": -0.69, "N13": -0.6}, "mean_basin_volumes_Å3": {"C": 7.1, "H": 2.5, "O": 18.0, "N": 13.4}}, "structure": {"cell": {"a": 7.409, "b": 8.226, "c": 12.477, "alpha": 91.96, "beta": 98.43, "gamma": 108.64}, "sites": [["C", "2i", 0.0236, 0.1994, 0.175], ["C", "2i", 0.049, 0.761, 0.5747], ["C", "2i", 0.114, 0.359, 0.0069], ["C", "2i", 0.1822, 0.1282, 0.4256], ["C", "2i", 0.2079, 0.7012, 0.6111], ["C", "2i", 0.3208, 0.6351, 0.5476], ["C", "2i", 0.3458, 0.5728, 0.0985], ["H", "2i", 0.0244, 0.2998, 0.6705], ["H", "2i", 0.064, 0.381, 0.7918], ["H", "2i", 0.1679, 1.0056, 0.7575], ["H", "2i", 0.2022, 0.6346, 0.3875], ["H", "2i", 0.2293, 0.8734, 0.2422], ["H", "2i", 0.275, 0.0667, 0.394], ["H", "2i", 0.2971, 0.0637, 0.0043], ["H", "2i", 0.3218, 0.1743, 0.6578], ["H", "2i", 0.3525, 0.0309, 0.1861], ["H", "2i", 0.3926, 0.5547, 0.4101], ["H", "2i", 0.4504, 0.6562, 0.1642], ["H", "2i", 0.4665, 0.1026, 0.7338], ["H", "2i", 0.4756, 0.2243, 0.0546], ["O", "2i", 0.0367, 0.6879, 0.2669], ["O", "2i", 0.3511, 0.9697, 0.2527], ["O", "2i", 0.3584, 0.1505, 0.7333], ["O", "2i", 0.3571, 0.1398, 0.0701], ["O", "2i", 0.4109, 0.6264, 0.7197], ["N", "2i", 0.0343, 0.7888, 0.0108], ["N", "2i", 0.0347, 0.1571, 0.3598], ["N", "2i", 0.0321, 0.9064, 0.7468], ["N", "2i", 0.0438, 0.2568, 0.5256], ["N", "2i", 0.0801, 0.8697, 0.9274], ["N", "2i", 0.1628, 0.3481, 0.2001], ["N", "2i", 0.1898, 0.1876, 0.5251], ["N", "2i", 0.1915, 0.464, 0.9349], ["N", "2i", 0.2077, 0.4255, 0.1104], ["N", "2i", 0.2672, 0.6939, 0.7146], ["N", "2i", 0.3147, 0.6229, 0.4398], ["N", "2i", 0.3353, 0.5953, 0.9927], ["N", "2i", 0.4452, 0.5895, 0.6167]], "relaxed_in": "r²SCAN+rVV10", "starting_structure": "a measured one from the Crystallography Open Database"}, "ground_state": {"method": "r²SCAN+rVV10", "program": "our DFT code", "energy_above_hull_meV_per_atom": 333, "magnetic_order": "none"}, "notes_on_the_results": {"notes": ["The basins leave out 2% of the cell, where the density is under 0.001 electrons per bohr³.", "The remaining notes are on the crystal's structure and ground state.", "Its volume ends 5% smaller than in the measured structure from which it began. The calculation leaves out thermal and zero-point expansion.", "In our tests on crystals of molecules, so narrow a gap in r²SCAN+rVV10 was typically 25 to 40% narrower than HSE06's, which may itself be too narrow."]}, "run_times": {"this_property": ["Our DFT code, r²SCAN+rVV10 single point with Bader charges (76 atoms, 75 k-points): 98 s on 16 vCPUs (Intel Xeon)."]}}